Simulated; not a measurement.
{"formula": "K2ReH9", "space_group": "P-62m", "property": "the band gap in LAK, TASK, mTASK or HLE17, semilocal stand-ins for a hybrid", "method": {"name": "a meta-GGA made for gaps, starting from the crystal as relaxed in r²SCAN", "program": "VASP 6.6.1", "settings": {"functional": "TASK"}, "run_in": "TASK", "in_general": "Each meta-GGA is self-consistent on the ground state's structure and magnetic order, without spin–orbit coupling. Against measured gaps, our mean signed errors for s–p semiconductors and for insulators over 4.5 eV were: TASK +0.1 and −0.5 eV, mTASK +0.4 and +0.5, LAK −0.2 and −2.4, HLE17 −0.3 and −1.7, and r²SCAN −0.6 and −2.5. All were low for oxides with empty d shells, and TASK averaged −0.7 in oxides and fluorides. VASP gives the levels, and our own scripts find the band edges. Any check in GPAW calls Libxc through a wrapper of our own for LAK and HLE17, and makes some of its PAW files afresh."}, "values": {"band_gap_in_TASK_in_eV": 6.77, "excess_of_the_least_direct_gap_over_the_band_gap_in_TASK_in_eV": 0.21}, "structure": {"cell": {"a": 9.508, "c": 5.516}, "sites": [["K", "3f", 0.408, 0, 0], ["K", "3g", 0.7372, 0, 0.5], ["Re", "1a", 0, 0, 0], ["Re", "2d", "1/3", "2/3", 0.5], ["H", "3f", 0.8241, 0, 0], ["H", "6i", 0.1271, 0, 0.2155], ["H", "6k", 0.1435, 0.51, 0.5], ["H", "12l", 0.2228, 0.6909, 0.2786]], "relaxed_in": "r²SCAN", "starting_structure": "a measured one from the Crystallography Open Database"}, "notes_on_the_results": {"notes": ["Band gap in TASK, by VASP, on the structure that r²SCAN gave: 6.77 eV, indirect, from A to a point near k = (0.3, 0.2, 0). The least direct gap is 6.98 eV, at a point near k = (0.47, 0, 0.25). Here k is in the reciprocal axes of the conventional cell.", "Band gap in r²SCAN itself, by our DFT code in the ground state: 5.66 eV, indirect, from L to K."]}, "run_times": {"this_calculation": ["VASP, TASK ground state and band-edge search (36 atoms, 36 k-points): 13 min on 16 vCPUs (AMD EPYC)."]}}